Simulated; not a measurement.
{"subject": "A step of wet etching: the Al–O bond of AlF₂(H₂O)–OAl(OH)₂(H₂O), attacked in water by HF₂⁻, with 3 further water molecules", "context": "The cluster is a free molecule that stands for one site of Al₂O₃, with no lattice to hold it. A metal starts with at most four neighbours here, fewer than it has in many solids, and so may react far more easily than its film. Its levels include its uptake of water, which is taken to be fast, so they aren't like for like with a nonmetal's. It can take up only the case's own few waters, which it shares with any second metal, so it may still have too few. The etchant is met in buffered and dilute HF. Clusters and etchants are crossed systematically, so this needn't be a workable etch, and one step's rate isn't a film's etch rate.", "cluster_smiles": "[OH][Al]([OH])(<-[OH2])[O:2][Al:1](<-[OH2])([F])[F]", "etchant_smiles": "[F-:3].F", "numbered_atoms": "1 is the centre, 2 leaves it, and 3 or an atom like it attacks. Protons on N, O, S and halogens are free to move, so the names are of the starting forms.", "total_charge": -1, "method": {"search": "A learned potential (OrbMol-v2), with a correction for the solvent that we fitted to DFT, searched at random for the complexes, intermediates and saddles, with protons passing directly or by way of the other molecules. It kept only paths on which the named etchant breaks the named bond, though a water may bind the centre too, and which leave the cluster's other bonds whole. So an attack by another of the molecules, on another bond or on a capping group may be faster. It also left out structures with a further bridge to a metal, which can be much lower. Most of that search ran on a quicker network that we taught to copy the potential, which then refined the lowest. A second search tried more of the waters on each metal, and other ways of sharing them and their protons, at the minima and saddles of the likelier paths, and a third did so again at those that then seemed to decide the barrier. DFT converged those that seemed clearly lower, and ωB97M-V chose among them. B3LYP-D4 binds each of a metal's ligands about 10 kJ/mol more weakly than ωB97M-V. That, and its liking for H₃O⁺, were then allowed for in choosing those forms, the paths and the side wells. All structures are closed shells, so no path by way of radicals, or of the solid's own electrons and holes, was searched.", "structures_and_vibrations": "B3LYP-D4 in PySCF, in a C-PCM continuum of water with SMD's radii (but at least 2 Å for metals), then converged the lowest candidates, followed each saddle downhill to both its ends by relaxations in short steps, and gave the vibrations, by differences of its forces. Its basis is def2-SVP on H to F, and def2-TZVP on heavier atoms without the main groups' f functions, with diffuse functions on N, chalcogens and halogens. Every structure, vibration and energy here is from DFT or beyond. ", "energies": "Final energies are single points by PySCF, in the def2-TZVPD basis with density fitting, in SMD's continuum of water at 25 °C, with SMD18's radii for Br and I and at least 2 Å for each metal. Elements past Kr have def2's scalar-relativistic core potentials, and there is no other relativity, no spin–orbit coupling and no counterpoise correction. The second continuum is C-PCM, with 1.2 times the van der Waals radii (1.32 Å for H, and at least 2.4 Å for metals) and no surface tensions. The values in a vacuum are on the same structures. There most ions with two or more negative charges don't bind their last electrons, which only the basis holds in. CCSD(T) is a composite estimate of its basis limit in a vacuum, with ωB97M-V's solvation energy added: Hartree–Fock in quadruple zeta, MP2's correlation extrapolated from triple and quadruple zeta (both by PySCF), and Psi4's DLPNO-CCSD(T) less its local MP2 in triple zeta, with its normal cut-offs, but for a tight one on pairs and looser ones on triples. The bases are jun-cc-pV(n+d)Z for H, B to F and Al to Cl, cc-pwCVnZ for the d block, and aug-cc-pwCVnZ less its highest diffuse shell for the heavier p block, with core potentials from Cu on. The d block's outer cores and the heavier p block's d shells are correlated, and other cores are frozen. On 14 small reactions of ours, the local approximation was 0.014 eV (0.6% of their mean size) from canonical CCSD(T) on average, and at most 0.04 eV (3%), and bound every complex a little too weakly.", "charges_and_bond_orders": "Charges, Wiberg's bond orders (both in intrinsic atomic orbitals) and frontier levels are ωB97M-V's in SMD. Atoms are numbered by their lines in that point's own structure, and angles are in degrees.", "free_energies": "A free energy adds to each method's energy the zero-point and thermal terms of a rigid rotor and harmonic oscillator, with Grimme's free-rotor entropy for soft modes, at 1 mol/L. Each state is the lowest arrangement that was found for it, with no symmetry number or entropy of conformers, so values are for one bond. Changes of conformer and of hydrogen bonds, the moves of protons away from an intermediate's centre or within the reactants' and products' complexes, and a metal's uptake of water are all taken to be fast.", "barriers_and_rates": "The barrier is the largest rise in free energy along the path, from the separate reactants, their complex, or any intermediate that is reached before that rise's top. B3LYP-D4, with estimated thermal terms, judges which minima off the path are so reached. But where such a minimum seemed deep enough to raise the barrier, and its way in lay within about 30 kJ/mol of that top, ωB97M-V at 25 °C settles it for all methods. Every method's barrier is along the path that is lowest by ωB97M-V, which needn't be its own lowest. Rates are Eyring's, with no tunnelling or recrossing. The continuum is that of pure water at 25 °C at every temperature, which is a rough stand-in for a hot or concentrated bath, and its own entropy is counted in the energy. Bringing molecules together costs a gas's entropy here, so a barrier from the separate reactants probably grows too fast with temperature, by roughly 15 kJ/mol in 100 K, and these rates give no reliable activation energy."}, "known_errors": "These calculations missed their check against measurements, in every method. On 31 measured rates of molecules in water, ωB97M-V's barriers are 13 kJ/mol (17%) off on average, which is over a hundredfold in rate. It orders 49 of 53 clearly different pairs of molecules' rates rightly, but its differences are about as far off as the measured ones are large. Against 19 etch rates of Si, Ge and their compounds, each taken as one site's barrier, it's 27 kJ/mol (30%) off, and orders only 16 of 21 clear pairs rightly, so it doesn't predict selectivities. Its 22 activation energies are 30 kJ/mol (51%) too low on average. No molecule tested an oxidation, fluoride's attack on Si, or any bond of Si or Ge but Si–O, and nothing tested HfO₂, ZrO₂, a low-k film or any III–V compound but AlN. For metals, ωB97M-V's barriers are 15 kJ/mol (29%) too low on average for eight exchanges on dissolved Al and Ga. Against nine etch rates of metals' oxides they are 44 (54%) too low, and order only 8 of 14 clear pairs rightly. In our own tests, three new searches in place of the one, with an earlier and less thorough way of following them up, moved 102 barriers by 4 kJ/mol (6%) on average, 13 of them by over 10, and by at most 26. Converging and vibrating the structures again in a triple-zeta basis on every atom moved 21 smaller cases' barriers by 1.2 kJ/mol (1.4%) on average, and by at most 4. The forces leave out the grid's response. Adding it, on a finer grid, moved 34 structures' free energies by 0.3 kJ/mol on average (0.4% of a typical barrier), and by at most 3.", "separate_reactants": {"about": "The zero of every level is the cluster alone at 1 mol/L, and the etchant together with its waters at 1 mol/L, each in the continuum. The cluster's form has OH(Al) and OH(Al)(Al) in place of the named form's O(Al)(Al) and OH₂(Al), since none was found that is clearly lower by ωB97M-V. Its metal has taken up no more water there, so the other levels include any that it then binds. The etchant's waters are arranged as in a further search, for forms with fewer hydrogen bonds, whose softer vibrations lower the free energy. ", "cluster": {"centre": "Al6", "centre's_charge": 1.68, "centre's_neighbours": [{"atoms": "Al6–O5", "group": "OH(Al), which leaves", "length_ang": 1.817, "bond_order": 0.43, "charge": -0.9, "hydrogen_bonds_accepted": 0}, {"atoms": "Al6–O7", "group": "OH", "length_ang": 1.753, "bond_order": 0.56, "charge": -0.91, "hydrogen_bonds_accepted": 1, "angle_from_the_leaving_atom": 101}, {"atoms": "Al6–F8", "group": "F", "length_ang": 1.693, "bond_order": 0.57, "charge": -0.66, "hydrogen_bonds_accepted": 0, "angle_from_the_leaving_atom": 108}, {"atoms": "Al6–F9", "group": "F", "length_ang": 1.693, "bond_order": 0.57, "charge": -0.66, "hydrogen_bonds_accepted": 0, "angle_from_the_leaving_atom": 110}], "highest_filled_eV": -11.103, "lowest_empty_eV": 0.405}, "etchant_with_its_waters": {"molecules": "HF₂⁻ + 3 H₂O", "highest_filled_eV": -11.33, "imaginary_modes_counted_as_real_per_cm": ["52i"]}}, "mechanism": "binding first: the metal takes a new group, beside its waters or in place of one, and the bond breaks afterwards", "lowest_path_found": [{"point": "the reactants' complex", "molecules": "Al₂H₁₀O₇F₂ + HF₂⁻ + H₂O", "free_energy_at_25_C_kJ_per_mol": {"ωB97M-V": -28.1, "PBE0-D3(BJ)": -20.6, "r²SCAN-D4": -38.2, "LC-ωPBE-D3(BJ)": -21.7, "ωB97M-V in C-PCM": -52.9}, "energy_without_thermal_terms_by_ωB97M-V_kJ_per_mol": -120.7, "centre": "Al6", "centre's_charge": 1.51, "centre's_neighbours": [{"atoms": "Al6–O5", "group": "OH(Al), which leaves", "length_ang": 1.916, "bond_order": 0.35, "charge": -0.9, "hydrogen_bonds_accepted": 0}, {"atoms": "Al6–O3", "group": "OH₂", "length_ang": 1.981, "bond_order": 0.33, "charge": -0.74, "hydrogen_bonds_accepted": 0, "angle_from_the_leaving_atom": 88}, {"atoms": "Al6–F8", "group": "F", "length_ang": 1.758, "bond_order": 0.49, "charge": -0.7, "hydrogen_bonds_accepted": 0, "angle_from_the_leaving_atom": 175}, {"atoms": "Al6–F9", "group": "F", "length_ang": 1.77, "bond_order": 0.48, "charge": -0.7, "hydrogen_bonds_accepted": 0, "angle_from_the_leaving_atom": 89}, {"atoms": "Al6–O12", "group": "OH₂", "length_ang": 1.962, "bond_order": 0.35, "charge": -0.74, "hydrogen_bonds_accepted": 0, "angle_from_the_leaving_atom": 88}, {"atoms": "Al6–O14", "group": "OH₂", "length_ang": 1.985, "bond_order": 0.33, "charge": -0.72, "hydrogen_bonds_accepted": 0, "angle_from_the_leaving_atom": 86}]}, {"point": "saddle 1", "what": "Between the two ends of its descents, Al6–F10 forms, H16 moves from O3 to O7 and H25 moves from F10 to O13.", "unstable_mode_per_cm": "93i", "that_mode_mostly_changes": ["Al6–F10"], "free_energy_at_25_C_kJ_per_mol": {"ωB97M-V": 2.1, "PBE0-D3(BJ)": 11.1, "r²SCAN-D4": -14.2, "LC-ωPBE-D3(BJ)": 8.8, "ωB97M-V in C-PCM": -17.9}, "energy_without_thermal_terms_by_ωB97M-V_kJ_per_mol": -95.7, "centre": "Al6", "centre's_charge": 1.51, "centre's_neighbours": [{"atoms": "Al6–O5", "group": "OH(Al), which leaves", "length_ang": 1.906, "bond_order": 0.38, "charge": -0.91, "hydrogen_bonds_accepted": 0}, {"atoms": "Al6–O7", "group": "OH", "length_ang": 1.827, "bond_order": 0.49, "charge": -0.91, "hydrogen_bonds_accepted": 1, "angle_from_the_leaving_atom": 88}, {"atoms": "Al6–F8", "group": "F", "length_ang": 1.763, "bond_order": 0.48, "charge": -0.7, "hydrogen_bonds_accepted": 0, "angle_from_the_leaving_atom": 164}, {"atoms": "Al6–F9", "group": "F", "length_ang": 1.747, "bond_order": 0.5, "charge": -0.69, "hydrogen_bonds_accepted": 0, "angle_from_the_leaving_atom": 95}, {"atoms": "Al6–F10", "group": "FH", "length_ang": 2.601, "bond_order": 0.12, "charge": -0.56, "hydrogen_bonds_accepted": 0, "angle_from_the_leaving_atom": 86}, {"atoms": "Al6–O14", "group": "OH₂", "length_ang": 1.942, "bond_order": 0.36, "charge": -0.73, "hydrogen_bonds_accepted": 0, "angle_from_the_leaving_atom": 86}], "other_changing_bonds": [{"atoms": "O3–H16", "length_ang": 1.052, "bond_order": 0.6}, {"atoms": "O7–H16", "length_ang": 1.45, "bond_order": 0.23}, {"atoms": "F10–H25", "length_ang": 1.059, "bond_order": 0.49}, {"atoms": "O13–H25", "length_ang": 1.315, "bond_order": 0.32}]}, {"point": "intermediate 1", "what": "an intermediate with the bond whole, and a new group other than water on the metal", "molecules": "Al₂H₈O₆F₃⁻ + HF + 2 H₂O", "free_energy_at_25_C_kJ_per_mol": {"ωB97M-V": -47.2, "PBE0-D3(BJ)": -39.7, "r²SCAN-D4": -57.3, "LC-ωPBE-D3(BJ)": -38.3, "ωB97M-V in C-PCM": -63.2}, "energy_without_thermal_terms_by_ωB97M-V_kJ_per_mol": -142.0, "centre": "Al6", "centre's_charge": 1.51, "centre's_neighbours": [{"atoms": "Al6–O5", "group": "OH(Al), which leaves", "length_ang": 1.951, "bond_order": 0.34, "charge": -0.89, "hydrogen_bonds_accepted": 0}, {"atoms": "Al6–O7", "group": "OH₂", "length_ang": 1.997, "bond_order": 0.32, "charge": -0.73, "hydrogen_bonds_accepted": 0, "angle_from_the_leaving_atom": 86}, {"atoms": "Al6–F8", "group": "F", "length_ang": 1.777, "bond_order": 0.47, "charge": -0.7, "hydrogen_bonds_accepted": 0, "angle_from_the_leaving_atom": 87}, {"atoms": "Al6–F9", "group": "F", "length_ang": 1.796, "bond_order": 0.44, "charge": -0.66, "hydrogen_bonds_accepted": 1, "angle_from_the_leaving_atom": 92}, {"atoms": "Al6–F10", "group": "F", "length_ang": 1.774, "bond_order": 0.47, "charge": -0.7, "hydrogen_bonds_accepted": 0, "angle_from_the_leaving_atom": 172}, {"atoms": "Al6–O14", "group": "OH₂", "length_ang": 2.009, "bond_order": 0.31, "charge": -0.72, "hydrogen_bonds_accepted": 0, "angle_from_the_leaving_atom": 88}]}, {"point": "saddle 2", "what": "Between the two ends of its descents, Al6–F10 forms and H16 moves from F10 to O3.", "unstable_mode_per_cm": "74i", "that_mode_mostly_changes": ["Al6–F10"], "free_energy_at_25_C_kJ_per_mol": {"ωB97M-V": -21.0, "PBE0-D3(BJ)": -16.0, "r²SCAN-D4": -32.5, "LC-ωPBE-D3(BJ)": -11.3, "ωB97M-V in C-PCM": -41.5}, "energy_without_thermal_terms_by_ωB97M-V_kJ_per_mol": -111.2, "centre": "Al6", "centre's_charge": 1.56, "centre's_neighbours": [{"atoms": "Al6–O5", "group": "OH(Al), which leaves", "length_ang": 1.906, "bond_order": 0.37, "charge": -0.89, "hydrogen_bonds_accepted": 0}, {"atoms": "Al6–O7", "group": "OH₂", "length_ang": 1.932, "bond_order": 0.36, "charge": -0.72, "hydrogen_bonds_accepted": 0, "angle_from_the_leaving_atom": 84}, {"atoms": "Al6–F8", "group": "F", "length_ang": 1.752, "bond_order": 0.5, "charge": -0.69, "hydrogen_bonds_accepted": 0, "angle_from_the_leaving_atom": 163}, {"atoms": "Al6–F9", "group": "F", "length_ang": 1.733, "bond_order": 0.51, "charge": -0.69, "hydrogen_bonds_accepted": 0, "angle_from_the_leaving_atom": 96}, {"atoms": "Al6–F10", "group": "FH", "length_ang": 2.845, "bond_order": 0.09, "charge": -0.58, "hydrogen_bonds_accepted": 0, "angle_from_the_leaving_atom": 84}, {"atoms": "Al6–F11", "group": "F", "length_ang": 1.758, "bond_order": 0.47, "charge": -0.64, "hydrogen_bonds_accepted": 1, "angle_from_the_leaving_atom": 89}], "other_changing_bonds": [{"atoms": "O3–H16", "length_ang": 1.323, "bond_order": 0.32}, {"atoms": "F10–H16", "length_ang": 1.054, "bond_order": 0.5}]}, {"point": "intermediate 2", "what": "an intermediate with the bond whole, and a new group other than water on the metal", "molecules": "Al₂H₉O₆F₄⁻ + 2 H₂O", "free_energy_at_25_C_kJ_per_mol": {"ωB97M-V": -68.5, "PBE0-D3(BJ)": -49.4, "r²SCAN-D4": -76.2, "LC-ωPBE-D3(BJ)": -54.6, "ωB97M-V in C-PCM": -84.7}, "energy_without_thermal_terms_by_ωB97M-V_kJ_per_mol": -173.8, "centre": "Al6", "centre's_charge": 1.5, "centre's_neighbours": [{"atoms": "Al6–O5", "group": "OH(Al), which leaves", "length_ang": 1.958, "bond_order": 0.34, "charge": -0.9, "hydrogen_bonds_accepted": 0}, {"atoms": "Al6–O7", "group": "OH₂", "length_ang": 2.035, "bond_order": 0.3, "charge": -0.72, "hydrogen_bonds_accepted": 0, "angle_from_the_leaving_atom": 88}, {"atoms": "Al6–F8", "group": "F", "length_ang": 1.808, "bond_order": 0.43, "charge": -0.67, "hydrogen_bonds_accepted": 1, "angle_from_the_leaving_atom": 89}, {"atoms": "Al6–F9", "group": "F", "length_ang": 1.818, "bond_order": 0.41, "charge": -0.66, "hydrogen_bonds_accepted": 1, "angle_from_the_leaving_atom": 88}, {"atoms": "Al6–F10", "group": "F", "length_ang": 1.779, "bond_order": 0.47, "charge": -0.7, "hydrogen_bonds_accepted": 0, "angle_from_the_leaving_atom": 175}, {"atoms": "Al6–F11", "group": "F", "length_ang": 1.837, "bond_order": 0.4, "charge": -0.65, "hydrogen_bonds_accepted": 1, "angle_from_the_leaving_atom": 87}]}, {"point": "saddle 3", "what": "Between the two ends of its descents, Al6–O5 breaks.", "unstable_mode_per_cm": "66i", "that_mode_mostly_changes": ["O5–Al6"], "free_energy_at_25_C_kJ_per_mol": {"ωB97M-V": -31.0, "PBE0-D3(BJ)": -24.4, "r²SCAN-D4": -41.2, "LC-ωPBE-D3(BJ)": -17.5, "ωB97M-V in C-PCM": -51.8}, "energy_without_thermal_terms_by_ωB97M-V_kJ_per_mol": -129.9, "centre": "Al6", "centre's_charge": 1.56, "centre's_neighbours": [{"atoms": "Al6–O5", "group": "OH(Al), which leaves", "length_ang": 2.925, "bond_order": 0.09, "charge": -0.96, "hydrogen_bonds_accepted": 0}, {"atoms": "Al6–O7", "group": "OH₂", "length_ang": 1.965, "bond_order": 0.34, "charge": -0.73, "hydrogen_bonds_accepted": 0, "angle_from_the_leaving_atom": 77}, {"atoms": "Al6–F8", "group": "F", "length_ang": 1.755, "bond_order": 0.48, "charge": -0.7, "hydrogen_bonds_accepted": 0, "angle_from_the_leaving_atom": 79}, {"atoms": "Al6–F9", "group": "F", "length_ang": 1.778, "bond_order": 0.46, "charge": -0.65, "hydrogen_bonds_accepted": 1, "angle_from_the_leaving_atom": 82}, {"atoms": "Al6–F10", "group": "F", "length_ang": 1.735, "bond_order": 0.51, "charge": -0.69, "hydrogen_bonds_accepted": 0, "angle_from_the_leaving_atom": 176}, {"atoms": "Al6–F11", "group": "F", "length_ang": 1.786, "bond_order": 0.43, "charge": -0.64, "hydrogen_bonds_accepted": 1, "angle_from_the_leaving_atom": 81}]}, {"point": "the products' complex", "molecules": "AlH₄O₂F₄⁻ + AlH₅O₄ + 2 H₂O", "free_energy_at_25_C_kJ_per_mol": {"ωB97M-V": -50.7, "PBE0-D3(BJ)": -37.0, "r²SCAN-D4": -58.9, "LC-ωPBE-D3(BJ)": -35.8, "ωB97M-V in C-PCM": -63.3}, "energy_without_thermal_terms_by_ωB97M-V_kJ_per_mol": -143.1, "centre": "Al6", "centre's_charge": 1.52, "centre's_neighbours": [{"atoms": "Al6–O5", "group": "OH(Al), which leaves", "length_ang": 4.252, "bond_order": 0, "charge": -1.02, "hydrogen_bonds_accepted": 0}, {"atoms": "Al6–O7", "group": "OH₂", "length_ang": 1.995, "bond_order": 0.32, "charge": -0.73, "hydrogen_bonds_accepted": 0}, {"atoms": "Al6–F8", "group": "F", "length_ang": 1.77, "bond_order": 0.47, "charge": -0.71, "hydrogen_bonds_accepted": 0}, {"atoms": "Al6–F9", "group": "F", "length_ang": 1.782, "bond_order": 0.43, "charge": -0.67, "hydrogen_bonds_accepted": 1}, {"atoms": "Al6–F10", "group": "F", "length_ang": 1.813, "bond_order": 0.42, "charge": -0.63, "hydrogen_bonds_accepted": 1}, {"atoms": "Al6–F11", "group": "F", "length_ang": 1.803, "bond_order": 0.44, "charge": -0.65, "hydrogen_bonds_accepted": 1}, {"atoms": "Al6–O14", "group": "OH₂", "length_ang": 2.046, "bond_order": 0.29, "charge": -0.7, "hydrogen_bonds_accepted": 0}]}], "barrier": {"at_25_C_kJ_per_mol": {"ωB97M-V": 37.5, "PBE0-D3(BJ)": 31.7, "r²SCAN-D4": 35.1, "LC-ωPBE-D3(BJ)": 37.1, "ωB97M-V in C-PCM": 35.1}, "range_over_the_methods_kJ_per_mol": 5.8, "that_range_as_percent_of_ωB97M-V's_barrier": 15, "by_ωB97M-V_it_runs": "from intermediate 2 to saddle 3", "its_parts_by_ωB97M-V_kJ_per_mol": {"energy_in_a_vacuum": 9.5, "the_continuum": 34.3, "zero_point_energy": -4.8, "thermal_enthalpy": -0.8, "minus_T_times_entropy": -0.8}, "the_same_rise_by_the_structures'_B3LYP-D4_kJ_per_mol": 23.2}, "rates": [{"celsius": 25, "barrier_by_ωB97M-V_kJ_per_mol": 37.5, "log10_of_the_rate_per_second_with_1_mol_per_L_of_etchant": {"ωB97M-V": 6.2, "PBE0-D3(BJ)": 7.2, "r²SCAN-D4": 6.6, "LC-ωPBE-D3(BJ)": 6.3, "ωB97M-V in C-PCM": 6.7}}, {"celsius": 80, "barrier_by_ωB97M-V_kJ_per_mol": 37.6, "log10_of_the_rate_per_second_with_1_mol_per_L_of_etchant": {"ωB97M-V": 7.3, "PBE0-D3(BJ)": 8.0, "r²SCAN-D4": 7.7, "LC-ωPBE-D3(BJ)": 7.4, "ωB97M-V in C-PCM": 7.5}}], "net_reaction": {"about": "That bond's reaction with the neutral reagent, between separate molecules in the continuum with no explicit water, each at 1 mol/L but for water, which is pure. The form of [OH][Al]([OH])(<-[OH2])[O][Al](<-[OH2])([F])[F] that is used has OH(Al) and OH(Al)(Al) in place of the named form's O(Al)(Al) and OH₂(Al), since none was found that is clearly lower by ωB97M-V. Against eight measured equilibria, ωB97M-V's net reactions are 28 kJ/mol (109%) too favourable for the four in which HF replaces a borate's OH, and 6 (47%) off on average for the rest. Against the NBS tables (Wagman et al., J. Phys. Chem. Ref. Data 11, Suppl. 2, 1982), ωB97M-V in SMD hydrates a lone HF 14 kJ/mol (43%) too weakly, and a water 4 kJ/mol (16%) too strongly, which by itself makes the side with HF too high.", "smiles": "F + [OH][Al]([OH])(<-[OH2])[O][Al](<-[OH2])([F])[F] >> [OH2]->[Al]([F])([F])[F] + [OH][Al]([OH])([OH])<-[OH2]", "free_energy_at_25_C_kJ_per_mol": {"ωB97M-V": -16.5, "PBE0-D3(BJ)": -9.5, "r²SCAN-D4": -12.7, "LC-ωPBE-D3(BJ)": -12.8, "CCSD(T)": -19.3, "ωB97M-V in C-PCM": -3.6}, "energy_without_thermal_terms_by_ωB97M-V_kJ_per_mol": 0.8}, "other_saddles_or_held_points": {"about": "These are the structures' own B3LYP-D4 energies, with no thermal terms, above the reactants' complex. None is on the paths above.", "list": [{"between": ["intermediate 1", "an intermediate with the bond whole, and a new group other than water on the metal"], "is_a_saddle": true, "energy_kJ_per_mol": 8.0, "changing_bonds_ang": ["O–H 1.33", "O–H 1.12"]}, {"between": ["the products' complex", "intermediate 1"], "is_a_saddle": true, "energy_kJ_per_mol": 18.8, "changing_bonds_ang": ["O–Al 3.01"]}, {"between": ["intermediate 2", "an intermediate with the bond whole, and a new group other than water on the metal"], "is_a_saddle": true, "energy_kJ_per_mol": 20.3, "changing_bonds_ang": ["O–H 1.57", "O–H 1.26", "O–H 1.03", "O–H 1.17"]}, {"between": ["an intermediate with the bond whole, and a new group other than water on the metal", "an intermediate with the bond whole, and a new group other than water on the metal"], "is_a_saddle": true, "energy_kJ_per_mol": 28.4, "changing_bonds_ang": ["O–H 1.25", "Al–F 2.28", "F–H 1.11"]}]}, "starts_in_the_search": 9649, "series": ["MF₂(H₂O)–OM(OH)₂(H₂O), in which what changes is the element M", "AlF₂(H₂O)–OAl(OH)₂(H₂O) with each etchant"], "structures_ang": {"the separate cluster": ["O 0.246 2.043 1.744", "Al 0.892 0.700 0.873", "O 0.935 1.002 -0.944", "O 2.445 0.309 1.514", "O -0.216 -0.752 0.807", "Al -1.362 -1.384 -0.453", "O -0.749 -0.586 -1.889", "F -1.219 -3.070 -0.473", "F -2.950 -0.953 -0.053", "H -0.648 2.347 1.539", "H 0.955 1.908 -1.293", "H -0.199 -1.282 1.624", "H 2.963 -0.393 1.098", "H -1.347 -0.319 -2.601", "H 0.253 0.431 -1.492"], "the reactants' complex": ["O 1.346 -1.754 -0.032", "Al 1.043 -0.898 -1.552", "O 0.018 0.145 1.308", "O 1.825 0.678 -1.673", "O -0.658 -0.386 -1.250", "Al -1.377 0.807 0.066", "O 1.212 -1.962 -2.918", "F -1.949 1.834 1.373", "F -2.636 1.282 -1.083", "F 0.923 3.749 1.242", "F 1.431 1.955 2.558", "O -0.112 2.162 -0.579", "O -1.008 -2.956 0.718", "O -2.464 -0.732 0.690", "H 2.222 -2.098 0.186", "H 0.623 -0.577 0.998", "H 2.764 0.781 -1.471", "H -2.889 -0.600 1.552", "H 1.274 -1.570 -3.800", "H 1.194 2.879 1.923", "H 0.573 0.820 1.782", "H 0.694 1.745 -1.001", "H 0.230 2.815 0.085", "H -0.921 -3.357 1.596", "H -0.102 -2.628 0.488", "H -1.301 -0.537 -1.957", "H -1.954 -1.597 0.751"], "saddle 1": ["O 0.444 -2.293 -0.562", "Al 0.940 -0.515 -1.231", "O 1.368 1.274 -1.884", "O 1.009 -1.471 2.501", "O 0.597 0.262 0.378", "Al -0.603 1.632 0.938", "O 0.202 2.752 -0.259", "F -2.010 2.672 1.160", "F 0.227 1.952 2.442", "F -1.992 1.030 -1.176", "F -1.231 -2.248 1.290", "O 2.492 -1.197 -1.706", "O -0.555 -0.509 -2.264", "O -1.738 0.191 1.576", "H -0.264 -2.322 0.174", "H 0.882 1.995 -1.293", "H 0.150 -1.880 2.236", "H -2.692 0.356 1.585", "H -0.358 3.467 -0.588", "H 1.165 1.461 -2.813", "H -1.004 -1.363 -2.347", "H 3.116 -0.572 -2.096", "H 0.830 -1.034 3.348", "H 1.178 -2.858 -0.274", "H -1.397 0.334 -1.709", "H 0.818 -0.316 1.148", "H -1.576 -0.801 1.424"], "intermediate 1": ["O 2.062 1.286 -1.397", "Al 0.336 1.031 -1.044", "O -0.698 1.611 -2.326", "O -0.188 1.714 0.499", "O 0.213 -0.714 -0.679", "Al -0.806 -1.942 0.444", "O 0.697 -1.759 1.746", "F 0.035 -3.263 -0.395", "F -2.220 -1.903 -0.662", "F -1.600 -2.968 1.655", "F 3.705 0.861 0.274", "O 1.708 0.643 2.189", "O -3.139 0.317 -1.886", "O -1.579 -0.329 1.358", "H 2.320 2.023 -1.970", "H -0.423 1.471 -3.242", "H -0.510 2.624 0.547", "H -2.520 -0.217 1.149", "H 1.099 -0.853 1.926", "H 0.470 -2.135 2.610", "H 3.000 1.058 -0.482", "H 2.508 0.707 1.627", "H 1.033 1.168 1.697", "H -2.821 -0.500 -1.441", "H -2.312 0.811 -2.087", "H 0.769 -1.285 -1.231", "H -1.140 0.542 1.124"], "saddle 2": ["O 0.877 1.367 2.207", "Al -0.299 0.949 0.977", "O 0.259 1.628 -0.559", "O -1.978 1.346 1.302", "O -0.404 -0.838 0.723", "Al 0.115 -2.065 -0.641", "O -1.769 -2.082 -1.069", "F 0.356 -2.825 -2.201", "F 0.231 -3.443 0.404", "F -0.236 0.169 -2.367", "F 1.718 -1.345 -0.629", "O 3.118 0.182 1.108", "O -3.419 -0.168 -0.393", "O 2.932 2.277 -0.651", "H 0.671 1.149 3.127", "H -0.008 0.847 -1.593", "H 3.155 1.528 -0.041", "H 2.389 0.580 1.643", "H -1.992 -2.367 -1.968", "H -2.961 0.433 0.257", "H -1.091 -1.237 1.281", "H -2.232 2.270 1.427", "H 2.646 -0.446 0.516", "H -4.197 -0.510 0.072", "H -2.410 -1.344 -0.803", "H 3.325 2.034 -1.503", "H 1.204 1.910 -0.628"], "intermediate 2": ["O 1.298 -1.306 1.558", "Al -0.153 -1.557 0.547", "O 1.002 -2.332 -0.887", "O -1.198 -2.973 0.588", "O -0.365 -0.150 -0.564", "Al 0.876 1.116 -1.394", "O 2.213 0.660 0.071", "F -0.371 1.485 -2.651", "F 0.231 2.391 -0.270", "F 2.106 2.210 -2.071", "F 1.563 -0.313 -2.321", "O -0.989 1.859 1.970", "O -1.325 -0.733 1.908", "O -2.702 1.214 -1.399", "H 1.142 -1.029 2.471", "H 1.313 -1.613 -1.518", "H -1.931 1.442 -1.971", "H -0.503 2.076 1.128", "H 3.075 0.398 -0.286", "H -1.230 0.271 1.977", "H -1.263 0.233 -0.595", "H -0.979 -3.673 -0.040", "H -0.398 2.135 2.687", "H -2.272 -0.928 1.838", "H 1.950 -0.070 0.715", "H -2.875 2.016 -0.884", "H 1.786 -2.830 -0.606"], "saddle 3": ["O 1.882 -1.108 1.693", "Al 0.231 -0.921 1.119", "O 0.193 -1.576 -0.613", "O -1.015 -1.863 1.903", "O 0.054 0.808 0.992", "Al 2.157 1.750 -0.811", "O 3.181 0.870 0.618", "F 2.014 3.111 0.288", "F 0.755 2.285 -1.764", "F 3.494 2.259 -1.792", "F 1.953 0.090 -1.438", "O -3.374 -2.019 0.585", "O -2.103 -1.085 -1.655", "O -1.723 1.594 -1.177", "H 2.287 -1.985 1.736", "H -0.709 -1.440 -1.087", "H -2.346 2.306 -1.382", "H -2.546 -1.959 1.133", "H 3.387 1.481 1.344", "H -2.676 -1.395 -0.909", "H -0.704 1.135 0.480", "H -1.129 -1.777 2.860", "H -3.988 -1.384 0.983", "H -2.067 -0.103 -1.558", "H 2.762 0.053 1.050", "H -0.836 1.910 -1.479", "H 0.865 -1.037 -1.119"], "the products' complex": ["O 0.198 3.422 2.505", "Al -0.213 1.924 1.712", "O 0.055 2.130 -0.112", "O -1.889 1.397 1.822", "O 0.858 0.670 2.269", "Al 0.231 -1.339 -1.426", "O -1.272 -2.342 -0.580", "F -0.374 -1.927 -2.982", "F 0.836 -1.141 0.238", "F -0.790 0.159 -1.427", "F 1.656 -0.490 -2.133", "O 2.458 1.791 -1.080", "O -2.356 -1.227 1.557", "O 1.285 -3.093 -1.389", "H -0.401 4.174 2.409", "H -0.358 1.381 -0.653", "H 1.545 -3.436 -2.260", "H 2.220 0.935 -1.523", "H -2.585 1.958 1.453", "H -1.991 -1.623 2.363", "H 0.925 -0.061 1.621", "H -2.182 -0.247 1.648", "H 2.727 2.386 -1.796", "H -1.678 -1.914 0.234", "H -2.003 -2.540 -1.185", "H 2.089 -3.092 -0.846", "H 1.011 2.146 -0.438"]}, "run_times": ["search by a learned potential (OrbMol-v2) plus a model of solvation (27 atoms): 594 s on 32 vCPUs (AMD EPYC).", "convergence of saddles, with the descents to their ends, by B3LYP-D4 in C-PCM water, in PySCF, 9 runs (27 atoms): 595 to 2,443 s each on 16 vCPUs (AMD EPYC, Intel Xeon).", "relaxation of the lowest candidates by B3LYP-D4 in C-PCM water, in PySCF, 10 runs (27 atoms): 40 to 603 s each on 16 vCPUs (AMD EPYC, Intel Xeon).", "search by a learned potential (OrbMol-v2) plus a model of solvation, 7 runs (12 to 27 atoms): 74 to 2,942 s each on 16 vCPUs (AMD EPYC, Intel Xeon).", "vibrations by B3LYP-D4 in C-PCM water, in PySCF, 11 runs (27 atoms): 479 to 897 s each on 32 vCPUs (AMD EPYC, Intel Xeon).", "def2-TZVPD single points in PySCF, in four functionals in SMD water, and in ωB97M-V also in C-PCM and a vacuum, 19 runs (27 atoms): 569 to 951 s each on 8 vCPUs (AMD EPYC, Intel Xeon).", "relaxation of the lowest candidates by B3LYP-D4 in C-PCM water, in PySCF, 2 runs (15 atoms): 231 to 440 s each on 8 vCPUs (AMD EPYC).", "vibrations by B3LYP-D4 in C-PCM water, in PySCF, 2 runs (15 atoms): 202 to 311 s each on 16 vCPUs (AMD EPYC).", "def2-TZVPD single points in PySCF, in four functionals in SMD water, and in ωB97M-V also in C-PCM and a vacuum, 7 runs (2 to 15 atoms): 11 to 401 s each on 4 vCPUs (AMD EPYC, Intel Xeon).", "relaxation of the lowest candidates by B3LYP-D4 in C-PCM water, in PySCF, 7 runs (2 to 12 atoms): 12 to 145 s each on 4 vCPUs (AMD EPYC, Intel Xeon).", "vibrations by B3LYP-D4 in C-PCM water, in PySCF, 6 runs (2 to 12 atoms): 7 to 189 s each on 4 vCPUs (AMD EPYC, Intel Xeon).", "search by a learned potential (OrbMol-v2) plus a model of solvation, 3 runs (2 to 10 atoms): 11 to 229 s each on 4 vCPUs (AMD EPYC)."]}